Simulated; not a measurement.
{"material": "AlN with Sc on 33.3% of the cation sites, as a (0001) film at 0% biaxial strain", "wanted": "its permittivity, stiffness and piezoelectric constants", "series": ["AlN with n Sc on cation sites, in a cell of 48 formula units, as a film at 0% strain: the number n changes", "AlN with 16 X on cation sites, in a cell of 48 formula units, as a film at 0% strain: the element X changes", "AlN with 16 Sc on cation sites, in a cell of 48 formula units, as a film: the strain changes"], "method": "Plane-wave PAW DFT in our DFT code, at 0 K, in a neutral periodic cell of 48 formula units, Al32Sc16N48, with a smooth cutoff centred at 570 eV (510 in HSE06). Structures were searched with the learned potential PET-MAD, and relaxed on the forces of r²SCAN+rVV10. The cations are in one fixed quasi-random arrangement. The film is a bulk cell with no surfaces, whose plane is held at this strain from the same composition's stress-free wurtzite phase (positive is tensile). Its height is free. Values in r²SCAN, PBEsol and LDA are each relaxed again in that functional, on its own lattice. Gaps are between the last filled and the first empty level on four k-points that include Γ, after a search for lower electronic states, and HSE06's are on the r²SCAN+rVV10 structures. Optical permittivities and Born charges are by perturbation theory, on k-points that our DFT code refines. The ions' harmonic response, the stiffness and the Berry phases are by finite differences on the k-point (¼, ¼, ¼).", "definitions": "Permittivities are relative and at fixed strain, stiffnesses are at fixed field, and piezoelectric constants are the proper ones. All are those of one domain, with no part from moving walls, hopping defects or a change of phase. Axis 3 is c, from a cation to the anion that it bonds along c, and the tensors are averaged about it. d33f = e33/C33 and e31f = e31 − e33·C13/C33 are a clamped film's, kt² = e33²/(e33² + ε₀·ε33·C33), and the sound speed is the longitudinal one at open circuit. Stiffnesses are the slopes of the stress in the strained state, and C13 is that of σ3. The effective polar frequency is that at which one vibration with all the Born charges' strength would give the ions' part of the permittivity. The shifts are means along axis 3, for a field or a strain along it, and linearity is tested only there. Coordinations are Hoppe's effective ones.", "known_errors": ["Mean errors of r²SCAN+rVV10 against measurements at room temperature, with marks that were set beforehand: undoped wurtzites' stiffness, 5% on 15 values (mark 10%); undoped wurtzites' piezoelectric constants, 17% on 6 values (mark 20%); undoped wurtzites' static permittivity, 8% on 5 values (mark 15%); AlScN's stiffness, 5% on 14 values (mark 10%) and 8% on 6 changes with doping (mark 50%); AlScN's piezoelectric constants e, 10% on 11 values (mark 20%) and 22% on 2 changes with doping (mark 50%); AlScN's piezoelectric constants d, 13% on 7 values (mark 30%); d33 in wurtzite alloys other than AlScN, 57% on 4 values (mark 30%), which misses; their gain in d33, 37% on 6 changes with doping (mark 50%); AlN alloys' coupling, 36% on 7 values (mark 30%) and 65% on 2 changes with doping (mark 50%), which misses; AlN alloys' sound speed, 6% on 5 values (mark 7%) and 20% on 3 changes with doping (mark 50%); AlN alloys' static permittivity, 19% on 8 values (mark 20%); wurtzites' optical permittivity, 12% on 11 values (mark 10%) and 37% on 5 changes with doping (mark 50%), which misses.", "For AlN and its alloys alone, the sizes were off by these amounts: static permittivity −35 to +15% (9 values); constants e −13 to +24% (14 values); constants d −22 to +28% (9 values); coupling −4 to +94% (7 values); stiffness −16 to +14% (19 values); optical permittivity −6 to −3% (3 values).", "Most alloys' measured values are films' or resonators', and laboratories differ by up to about half, so that error may not all be the method's. Strained films, GaN's piezoelectric constants and hosts other than AlN, GaN and ZnO weren't checked against measurements.", "Against denser k-meshes, in three alloys, the semilocal permittivities, stiffnesses and e33 moved by 0.2% at most, and the shears' e by under 2%.", "In 8 polar cells VASP, along our DFT code's patterns of shifts, differed on average by 12.6% in the ions' part of ε33, 1.2% in e33 and 0.3% in C33.", "In 12 nitride alloys, the standard deviation between two or three quasi-random arrangements was 0 to 8% in e33, 1 to 12% in d33f and 0 to 5% in ε33."], "phases": {"wurtzite": {"static_permittivity_33": {"r²SCAN+rVV10": 12.93, "r²SCAN": 12.89, "PBEsol": 13.91, "LDA": 13.77}, "static_permittivity_11": {"r²SCAN+rVV10": 9.41, "r²SCAN": 9.45, "PBEsol": 9.97, "LDA": 9.78}, "optical_permittivity_33": {"r²SCAN+rVV10": 5.21, "r²SCAN": 5.19, "PBEsol": 5.72, "LDA": 5.66}, "optical_permittivity_11": {"r²SCAN+rVV10": 4.97, "r²SCAN": 4.95, "PBEsol": 5.4, "LDA": 5.35}, "e33_C_per_m2": {"r²SCAN+rVV10": 2.52, "r²SCAN": 2.42, "PBEsol": 2.69, "LDA": 2.86}, "e31_C_per_m2": {"r²SCAN+rVV10": -0.75, "r²SCAN": -0.72, "PBEsol": -0.78, "LDA": -0.83}, "e15_C_per_m2": {"r²SCAN+rVV10": -0.24, "r²SCAN": -0.23, "PBEsol": -0.25, "LDA": -0.26}, "d33f_pm_per_V": {"r²SCAN+rVV10": 12.06, "r²SCAN": 11.35, "PBEsol": 14.55, "LDA": 15.35}, "e31f_C_per_m2": {"r²SCAN+rVV10": -2.38, "r²SCAN": -2.21, "PBEsol": -2.71, "LDA": -3.01}, "thickness_coupling_kt2_percent": {"r²SCAN+rVV10": 21.0, "r²SCAN": 19.4, "PBEsol": 24.1, "LDA": 26.5}, "C33_GPa": {"r²SCAN+rVV10": 209, "r²SCAN": 213, "PBEsol": 185, "LDA": 187}, "C11_GPa": {"r²SCAN+rVV10": 314, "r²SCAN": 313, "PBEsol": 297, "LDA": 311}, "C12_GPa": {"r²SCAN+rVV10": 152, "r²SCAN": 148, "PBEsol": 149, "LDA": 160}, "C13_GPa": {"r²SCAN+rVV10": 135, "r²SCAN": 132, "PBEsol": 133, "LDA": 142}, "C44_GPa": {"r²SCAN+rVV10": 103, "r²SCAN": 103, "PBEsol": 98, "LDA": 103}, "sound_speed_along_c_km_per_s": {"r²SCAN+rVV10": 8.83, "r²SCAN": 8.85, "PBEsol": 8.48, "LDA": 8.54}, "gap_eV": {"r²SCAN+rVV10": 3.7, "r²SCAN": 3.75, "PBEsol": 3.2, "LDA": 3.14, "HSE06": 4.58}, "lattice_constants_A": {"r²SCAN+rVV10": [3.262, 4.996], "r²SCAN": [3.264, 5.014], "PBEsol": [3.268, 4.975], "LDA": [3.246, 4.918]}, "what_explains_them_in_r²SCAN+rVV10": {"c_over_a": 1.532, "mean_u": 0.3949, "least_and_most_buckling_of_a_column_A": [0.34, 0.62], "volume_per_cation_site_A3": 23.01, "density_g_per_cm3": 3.39, "by_element": {"Al": {"coordination": 4.0, "bond_A": 1.907, "bader_charge_e": 2.49, "born_charge_11_33_e": [2.63, 2.77], "shift_against_N_pm_per_MV_per_cm": 0.27, "shift_against_N_pm_per_percent_of_strain": 1.04}, "Sc": {"coordination": 4.0, "bond_A": 2.074, "bader_charge_e": 1.88, "born_charge_11_33_e": [3.0, 3.24], "shift_against_N_pm_per_MV_per_cm": 0.44, "shift_against_N_pm_per_percent_of_strain": 2.31}, "N": {"coordination": 3.8, "bond_A": 1.945, "bader_charge_e": -2.29, "born_charge_11_33_e": [-2.76, -2.92]}}, "mean_stress_in_the_plane_GPa": 0.0, "effective_polar_frequency_11_33_per_cm": [614, 494], "ions'_part_of_the_permittivity_33": {"linear": 7.72, "between fields of ±1 MV/cm": 7.7}, "with_the_ions_clamped": {"e33_C_per_m2": -0.51, "C33_GPa": 363}, "ions'_part_of_e33_C_per_m2": {"linear": 3.03, "between strains of ±0.5%": 3.03}}}}, "changes": {"from": "AlN with Sc on 33.3% of the cation sites, stress-free", "the wurtzite phase's static permittivity along c": {"r²SCAN+rVV10": 0.0, "r²SCAN": 0.0, "PBEsol": 0.0, "LDA": 0.01, "methods_agree_on_the_sign": "too close to tell"}, "the wurtzite phase's e33, in C/m²": {"r²SCAN+rVV10": 0.0, "r²SCAN": 0.01, "PBEsol": 0.0, "LDA": 0.01, "methods_agree_on_the_sign": "too close to tell"}, "the wurtzite phase's d33 with its plane clamped, in pm/V": {"r²SCAN+rVV10": 0.0, "r²SCAN": 0.03, "PBEsol": 0.03, "LDA": 0.06, "methods_agree_on_the_sign": "too close to tell"}, "the wurtzite phase's thickness coupling kt², in %": {"r²SCAN+rVV10": 0.0, "r²SCAN": 0.1, "PBEsol": 0.1, "LDA": 0.1, "methods_agree_on_the_sign": "too close to tell"}, "the wurtzite phase's C33, in GPa": {"r²SCAN+rVV10": 0, "r²SCAN": 0, "PBEsol": 0, "LDA": 0, "methods_agree_on_the_sign": "too close to tell"}}, "r²SCAN+rVV10_structure_of_the_wurtzite_phase": {"cell_A": [[9.785, 0.0, 0.0], [0.0, 11.298, 0.0], [0.0, 0.0, 9.992]], "fractional_positions": {"Al": "0.9988 0.0102 0.0014; 0.1657 0.2441 0.0011; 0.9976 0.1606 0.2520; 0.9935 0.0071 0.5043; 0.1532 0.2534 0.5024; 0.9946 0.1697 0.7527; 0.1624 0.4130 0.7541; 0.9930 0.6715 0.2591; 0.1572 0.9246 0.2567; 0.9909 0.4959 0.5101; 0.9948 0.6687 0.7453; 0.1594 0.9210 0.7506; 0.3325 0.1684 0.2617; 0.5068 0.4079 0.2595; 0.5104 0.2480 0.4997; 0.3389 0.4953 0.0076; 0.5027 0.7468 0.9986; 0.5101 0.9195 0.2588; 0.5134 0.7503 0.5059; 0.5056 0.9121 0.7463; 0.8329 0.2464 0.9998; 0.6704 0.1610 0.2583; 0.6742 0.9982 0.5048; 0.8328 0.2487 0.5048; 0.6744 0.1641 0.7476; 0.8309 0.4130 0.7514; 0.6603 0.4975 0.9987; 0.8371 0.9209 0.2582; 0.6764 0.5014 0.5060; 0.8298 0.7512 0.5066; 0.6729 0.6678 0.7521; 0.8391 0.9215 0.7470", "Sc": "0.1596 0.4111 0.2393; 0.9962 0.4976 0.9833; 0.1598 0.7555 0.0008; 0.1585 0.7541 0.4920; 0.3340 0.9982 0.0037; 0.5018 0.2528 0.0010; 0.3367 0.9984 0.4854; 0.3292 0.1646 0.7347; 0.5050 0.4173 0.7392; 0.3383 0.6718 0.2410; 0.3313 0.4947 0.4872; 0.3332 0.6686 0.7480; 0.6700 0.9996 0.9948; 0.8311 0.4122 0.2471; 0.8327 0.7561 0.9926; 0.6697 0.6678 0.2466", "N": "0.9971 0.0020 0.1934; 0.1650 0.2307 0.1924; 0.9939 0.1677 0.4433; 0.1443 0.4126 0.4459; 0.9993 0.0075 0.6933; 0.1471 0.2560 0.6916; 0.9990 0.1724 0.9436; 0.1805 0.4075 0.9517; 0.9944 0.5168 0.1893; 0.1532 0.7602 0.2160; 0.9815 0.6569 0.4508; 0.1481 0.9297 0.4428; 0.9973 0.4990 0.7074; 0.1525 0.7580 0.7035; 0.9977 0.6680 0.9310; 0.1540 0.9294 0.9409; 0.3365 0.0004 0.2243; 0.5026 0.2431 0.2133; 0.3304 0.1850 0.4559; 0.5204 0.4110 0.4525; 0.3338 0.9828 0.6969; 0.5157 0.2406 0.6895; 0.3256 0.1695 0.9425; 0.4981 0.4260 0.9450; 0.3465 0.4881 0.2054; 0.5061 0.7677 0.1860; 0.3481 0.6762 0.4532; 0.5218 0.9096 0.4470; 0.3179 0.4933 0.6932; 0.5170 0.7513 0.6941; 0.3392 0.6596 0.9661; 0.5009 0.9025 0.9343; 0.6709 0.0005 0.2057; 0.8335 0.2343 0.1906; 0.6721 0.1621 0.4488; 0.8323 0.4124 0.4569; 0.6709 0.9993 0.6974; 0.8335 0.2495 0.6946; 0.6764 0.1712 0.9355; 0.8158 0.4072 0.9441; 0.6543 0.4915 0.1883; 0.8439 0.7623 0.2009; 0.6713 0.6646 0.4543; 0.8365 0.9169 0.4510; 0.6838 0.5087 0.6941; 0.8333 0.7551 0.6999; 0.6581 0.6588 0.9449; 0.8486 0.9287 0.9342"}}, "run_times": ["one phase's search with PET-MAD, and its r²SCAN+rVV10 relaxations in our DFT code (96 atoms): 167 s on 4 vCPUs (AMD EPYC).", "one phase's search with PET-MAD, and its r²SCAN+rVV10 relaxations in our DFT code (96 atoms): 138 s on 8 vCPUs (AMD EPYC).", "one phase's r²SCAN+rVV10 relaxations in our DFT code as a clamped film, with starts and steps from PET-MAD (96 atoms): 161 s on 4 vCPUs (AMD EPYC).", "r²SCAN+rVV10 relaxations and responses to fields and strains, for 1 phase, in our DFT code (96 atoms): 922 s on 8 vCPUs (AMD EPYC).", "the phases relaxed again in r²SCAN, in our DFT code, with steps from PET-MAD (96 atoms): 143 s on 4 vCPUs (Intel Xeon).", "r²SCAN relaxations and responses to fields and strains, for 1 phase, in our DFT code (96 atoms): 635 s on 8 vCPUs (AMD EPYC).", "the phases relaxed again in PBEsol, in our DFT code, with steps from PET-MAD (96 atoms): 102 s on 4 vCPUs (Intel Xeon).", "PBEsol relaxations and responses to fields and strains, for 1 phase, in our DFT code (96 atoms): 601 s on 8 vCPUs (AMD EPYC).", "the phases relaxed again in LDA, in our DFT code, with steps from PET-MAD (96 atoms): 132 s on 4 vCPUs (Intel Xeon).", "LDA relaxations and responses to fields and strains, for 1 phase, in our DFT code (96 atoms): 469 s on 8 vCPUs (AMD EPYC).", "HSE06 single points in our DFT code, with a search for lower electronic states (96 atoms): 13 s on one H200."]}